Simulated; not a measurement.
{"formula": "Cs2PdBrCl5", "space_group": "I4mm", "property": "spin–orbit splittings at the band edges", "method": {"name": "r²SCAN with spin–orbit coupling", "program": "dft", "known_error": "In our tests on 11 semiconductors with no atom heavier than tellurium, r²SCAN's split-off energies were typically 5% under the measured ones (in Carrier and Wei, arXiv:cond-mat/0403409), while its gaps are usually too narrow, and its spin splittings have had only one test against measurement (Sakano et al., arXiv:1205.3005)."}, "notes": ["The bands, and so the gap, were made self-consistent with spin–orbit coupling, with no atom moved.", "Coordinates of k are in the reciprocal axes of the conventional cell.", "The remaining notes are on the crystal's structure and ground state.", "In our tests on compounds of Rh, Ir, Pd, Pt or Au with oxygen or a halogen, the gap in r²SCAN+rVV10 was typically 30 to 50% narrower than HSE06's, which may itself be too wide."], "structure": {"cell": {"a": 7.291, "c": 9.972}, "sites": [["Cs", "4b", 0, 0.5, 0], ["Pd", "2a", 0, 0, 0.2502], ["Br", "2a", 0, 0, 0.0023], ["Cl", "2a", 0, 0, 0.4862], ["Cl", "8c", 0.2266, 0.2266, 0.2499]], "relaxed_in": "r²SCAN+rVV10", "starting_structure": "a calculated one from the Alexandria database"}, "values": {"r²SCAN_gap_without_the_coupling_eV": 1.2, "r²SCAN_gap_with_the_coupling_eV": 1.1, "valence_top_at": "Γ", "conduction_bottom_at": "zone-boundary point k = (0, 0, 1)", "valence_spin_splitting_meV": 0, "valence_spin_splitting_coefficient_α_eV_Å": "under 0.05", "conduction_spin_splitting_meV": 0, "conduction_spin_splitting_coefficient_α_eV_Å": "under 0.05"}, "ground_state": {"method": "r²SCAN+rVV10", "program": "dft", "energy_above_hull_meV_per_atom": 2, "magnetic_order": "none"}, "notes_on_the_results": {"notes": ["Without the coupling, neither edge is a threefold level that lies clear of the other bands, so no split-off energy is given.", "Spins at the valence edge: the band's two branches lie within 1 meV of each other. Near Γ they have no splitting that is linear in k, or one with a coefficient under 0.05 eV Å. The fit gives about 0.012, which is too small to be resolved here.", "Spins at the conduction edge: the band's two branches lie within 1 meV of each other. Near the zone-boundary point k = (0, 0, 1) they have no splitting that is linear in k, or one with a coefficient under 0.05 eV Å. The fit gives about 0.014, which is too small to be resolved here."]}, "run_times": {"this_property": ["r²SCAN single point, 2 runs (9 atoms): 10 s (75 k-points) and 27 s (144 k-points) on 4 vCPUs (Intel Xeon).", "r²SCAN single point with band energies, 2 runs (9 atoms, 75 k-points): 27 s (bands at 17 k-points) and 38 s (bands at 37 k-points) on 4 vCPUs (Intel Xeon).", "r²SCAN+SOC single point with band energies (9 atoms, 75 k-points, with a search for the band edges over many further k-points): 15 s on 16 vCPUs (AMD EPYC).", "Together these used 11 vCPU-minutes."]}}